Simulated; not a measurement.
{"formula": "RbRhNpSe3", "space_group": "P2_1/m", "property": "Bader charges", "method": {"name": "r²SCAN+rVV10, with Bader's analysis of the density", "program": "our DFT code", "known_error": "In our tests on over 100 crystals, our DFT code's and VASP's mean charges of an element differed by 0.01 e in the median, and by about 0.3 e at most, in perchlorates, where our DFT code's match a calculation with all the electrons."}, "notes": ["Sites are numbered by element in the order of the structure's list, and are given only where an element's atoms differ by 0.05 e or more.", "A Bader charge is not an oxidation state: in a salt it's usually smaller, and in an alloy it also counts how the atoms share the space.", "Our own script averages the atoms' charges, and gives any maximum of the density on a bond between two like atoms of a non-metal or metalloid to those atoms.", "Electrons between the atoms, as in an electride, count as an atom's unless the density has a maximum there.", "The values leave out spin–orbit coupling.", "The remaining notes are on the crystal's structure and ground state.", "A partly filled 5f shell has several states in r²SCAN, and a calculation can end in one that is up to 0.1 eV per atom above the lowest, with another gap and another ranking of the magnetic orders.", "The ground state's moments on neptunium are the spins alone, without the orbital moments that spin–orbit coupling brings. The real moments on neptunium, and their order, may be quite different, or they may vanish.", "r²SCAN puts the filled 5f levels of neptunium too high and the empty ones too low, which can close a gap.", "r²SCAN+rVV10 can give a metal moments that are too large, or that the real one lacks, and can choose the wrong order."], "structure": {"cell": {"a": 9.258, "b": 4.117, "c": 9.633, "beta": 108.52}, "sites": [["Rb", "2e", 0.1988, 0.25, 0.2391], ["Rh", "2e", 0.0803, 0.25, 0.5886], ["Np", "2e", 0.6773, 0.25, 0.1535], ["Se", "2e", 0.1171, 0.25, 0.8607], ["Se", "2e", 0.5419, 0.25, 0.8388], ["Se", "2e", 0.8043, 0.25, 0.4659]], "relaxed_in": "r²SCAN+rVV10", "starting_structure": "a calculated one from the Alexandria database"}, "values": {"mean_charges_e": {"Rb": 0.81, "Rh": 0.05, "Np": 1.79, "Se": -0.88}, "charges_of_unlike_sites_e": {"Se1": -0.97, "Se2": -1.17, "Se3": -0.51}, "mean_basin_volumes_Å3": {"Rb": 27.4, "Rh": 19.1, "Np": 20.8, "Se": 33.5}}, "ground_state": {"method": "r²SCAN+rVV10", "program": "our DFT code", "energy_above_hull_meV_per_atom": 103, "magnetic_order": "antiferromagnetic"}, "notes_on_the_results": {"notes": ["The basins leave out 4% of the cell, where the density is under 0.001 electrons per bohr³."]}, "run_times": {"this_property": ["Our DFT code, r²SCAN+rVV10 single point with Bader charges (24 atoms, 140 k-points, spin-polarised): 3.5 min on 16 vCPUs (Intel Xeon)."]}}